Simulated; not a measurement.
{"formula": "SrAgF4", "space_group": "C2/m", "property": "band gap and magnetic moments under pressure", "method": {"name": "r²SCAN, from cells of slightly less and more volume with the shape and atoms relaxed, at 0 K", "program": "dft", "known_error": "In our tests of r²SCAN on nine mostly stiff crystals without moments, the gap's dE/d ln V was on average 1.0 eV from the measured one and its dE/dP 7 meV per GPa, though a soft crystal's error per GPa can be many times that, and those tests say nothing of a magnet's slopes."}, "notes": ["The remaining notes are on the crystal's structure and ground state.", "r²SCAN can choose the wrong magnetic order, or give one to a crystal that really has none."], "caution": "Some of these results are doubtful; see the notes after them.", "structure": {"cell": {"a": 5.868, "b": 5.796, "c": 5.549, "beta": 99.98}, "sites": [["Ag", "2a", 0, 0, 0], ["Sr", "2d", 0, 0.5, 0.5], ["F", "8j", 0.1891, 0.2379, 0.2428]], "relaxed_in": "r²SCAN", "starting_structure": "a calculated one from the Alexandria database"}, "values": {"gap_slope_with_pressure_meV_per_GPa": 3.1, "gap_slope_with_log_volume_eV": -0.15, "least_direct_gap_slope_with_log_volume_eV": -0.04, "log_moment_slope_with_log_volume": 0.11, "hydrostatic_bulk_modulus_GPa": 49.5}, "ground_state": {"method": "r²SCAN", "program": "dft", "energy_above_hull_meV_per_atom": 26, "band_gap_eV": 1.31, "magnetic_order": "antiferromagnetic"}, "notes_on_the_results": {"notes": ["With 2% less and more volume (steps of 0.02 in ln V), and the shape and atoms relaxed, in the same magnetic order, the pressure changes by +1.05 and −0.93 GPa, which is a bulk modulus of 49.5 GPa. Each 1% of volume changes a by 0.41%, b by 0.32% and c by 0.32%, and the angles too.", "The r²SCAN gap changes by +2 meV when squeezed and by −4 meV when stretched, so dE/d ln V is −0.15 eV and dE/dP is 3.1 meV per GPa.", "The least direct gap changes by 0 meV when squeezed and by −2 meV when stretched, so its dE/d ln V is −0.04 eV and its dE/dP is 0.9 meV per GPa. The two sides differ, so that slope is rough.", "The integral of the spin density's size, which is 0.18 μB per atom, changes by −0.23% when squeezed and by +0.22% when stretched, so d ln m/d ln V is 0.11.", "A slope of under 1 eV in the volume is within the method's error, so even its sign is unsure.", "The remaining notes are on the crystal's structure and ground state.", "The crystal lies 26 meV per atom above another structure of this formula, one built by analogy with a form of SrCuF₄, in space group I4/mcm.", "Without a U, the gap in r²SCAN of a compound with moments on an open d shell can be several times too narrow."]}, "run_times": {"this_property": ["r²SCAN relaxation in a fixed cell, 11 runs (12 atoms, 216 k-points, spin-polarised): from 16 s (1 step) to 27 s (3 steps) on 16 vCPUs (AMD EPYC), summing to 4.0 min.", "r²SCAN single point with band energies, 3 runs (12 atoms, 216 k-points, spin-polarised): from 16 s to 18 s (both of those: bands at 106 k-points) on 16 vCPUs (AMD EPYC), summing to 51 s.", "Together these used 77 vCPU-minutes."]}}